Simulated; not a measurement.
{"formula": "Ba5MgAg2", "space_group": "I4/mcm", "property": "relaxed structure and formation energy", "method": {"name": "r²SCAN", "program": "dft", "known_error": "On alloys and other crystals with few anions or none in our tests, it missed measured formation enthalpies by 0.05 eV per atom and volumes by 1.5% on average. Its competing phases and elements may have used any of our builds. Put on one zero, their energies agreed within 0.13 meV per atom in nine of ten, but about one magnetic run in fifty ended in another state."}, "notes": ["A learned potential took the relaxation's first steps, and DFT finished it. No distortion of lower symmetry was looked for, except any that an order of spins or orbitals brings, so the crystal may be unstable against one.", "The hull is built from a list of measured and predicted phases of these elements, in the same method. Most of those were relaxed by a learned potential and then loosely by DFT, which in a few left the potential's cell as it was.", "In our tests the cohesive energies of 22 transition metals missed by 0.4 eV per atom on average, and a compound carries its elements' errors in proportion.", "The states at the Fermi level are averaged over about 0.1 eV.", "A label such as Ba1 counts that element's sites, in the structure's order.", "The formation energy is relative to bcc Ba, hcp Mg and fcc Ag.", "Our list of phases has no other structure of this formula, so none was compared.", "r²SCAN can give a metal moments that are too large, or that the real one lacks, and can choose the wrong order."], "caution": "Some of these results are doubtful; see the notes after them.", "structure": {"cell": {"a": 9.181, "c": 16.846}, "sites": [["Ba", "4c", 0, 0, 0], ["Ba", "16l", 0.1676, 0.6676, 0.1384], ["Mg", "4a", 0, 0, 0.25], ["Ag", "8h", 0.3838, 0.8838, 0]], "relaxed_in": "r²SCAN", "before_relaxation": {"source": "a calculated one from the Alexandria database", "space_group": "I4/mcm", "cell": {"a": 9.208, "c": 16.818}, "sites": [["Ba", "4c", 0, 0, 0], ["Ba", "16l", 0.1676, 0.6676, 0.1385], ["Mg", "4a", 0, 0, 0.25], ["Ag", "8h", 0.3809, 0.8809, 0]]}}, "values": {"formation_energy_eV_per_atom": -0.15, "energy_above_hull_meV_per_atom": 2, "cohesive_energy_eV_per_atom": 2.35, "band_gap_eV": 0.0, "states_at_fermi_level_per_eV_per_atom": 0.78, "unenhanced_sommerfeld_coefficient_mJ_per_K2_per_mol_of_atoms": 1.84, "density_g_per_cm3": 4.33, "volume_Å3_per_atom": 44.38, "magnetic_order": "ferrimagnetic", "kind_of_order_is_decided_in_this_method": false, "net_moment_μB_per_formula_unit": 0.01, "dimensions_of_bonding": 3, "is_polar": false, "nearest_neighbours_Å": {"Ag–Ag": 3.02, "Ba–Ag": 3.53, "Ba–Mg": 3.9}, "neighbours": {"Ba1": "4 Ag at 3.68 Å, 8 Ba at 4.14 Å and 2 Mg at 4.21 Å", "Ba2": "3 Ag (2 at 3.53 and 1 at 3.65 Å), 2 Mg at 3.90 Å and 4 Ba (2 at 4.14, 1 at 4.33 and 1 at 4.35 Å)", "Mg": "10 Ba (8 at 3.90 and 2 at 4.21 Å)", "Ag": "1 Ag at 3.02 Å and 8 Ba (4 at 3.53, 2 at 3.65 and 2 at 3.68 Å)"}, "lowest_mixture_of_other_formulas": [{"formula": "BaAg", "space_group": "Pnma", "share_of_atoms": 0.5, "formation_energy_eV_per_atom": -0.267, "structure_is_from": "the Materials Project"}, {"formula": "Ba", "share_of_atoms": 0.312}, {"formula": "BaMg2", "space_group": "P6_3/mmc", "share_of_atoms": 0.188, "formation_energy_eV_per_atom": -0.097, "structure_is_from": "the Materials Project"}], "energy_above_that_mixture_meV_per_atom": 2}, "notes_on_the_results": {"notes": ["Another order lies about as low in the rougher runs, and the net moment is small, so the kind of order isn't decided.", "The relaxed crystal is itself among the listed phases, one from Alexandria."]}, "run_times": {"relaxation_and_ground_state": ["The learned potential PET-MAD, first guess at the structure, which DFT may not use (16 atoms): 15 s on 4 vCPUs (AMD EPYC).", "r²SCAN single point, 2 runs (16 atoms): 19 s (75 k-points, light settings) and 46 s (16 k-points, spin-polarised) on 4 vCPUs (AMD EPYC).", "r²SCAN single point, 9 runs (spin-polarised, light settings): from 20 s (16 atoms, 75 k-points) to 6.2 min (32 atoms, 32 k-points) on 16 vCPUs (AMD EPYC), summing to 19 min.", "r²SCAN relaxation, 5 runs (spin-polarised): from 42 s (16 atoms, 128 k-points, 2 steps) to 3.9 min (32 atoms, 64 k-points, 3 steps) on 16 vCPUs (AMD EPYC), summing to 8.0 min.", "r²SCAN single point with band energies (16 atoms, 128 k-points, bands at 38 k-points, spin-polarised): 54 s on 16 vCPUs (AMD EPYC).", "Together these used 7.5 vCPU-hours."]}}